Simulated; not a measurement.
{"formula": "Rh4SbAs3", "space_group": "Pm", "property": "relaxed structure and formation energy", "method": {"name": "r²SCAN", "program": "dft", "known_error": "On compounds other than oxides and halides in our tests, it missed measured formation enthalpies by 0.06 eV per atom and volumes by 1.6% on average. Its competing phases and elements may have used any of our builds. Put on one zero, their energies agreed within 0.13 meV per atom in nine of ten, but about one magnetic run in fifty ended in another state."}, "notes": ["A learned potential took the relaxation's first steps, and DFT finished it. No distortion of lower symmetry was looked for, except any that an order of spins or orbitals brings, so the crystal may be unstable against one.", "The values with spin–orbit coupling rest on a further run, with no atom moved. All the others leave it out.", "The hull is built from a list of measured and predicted phases of these elements, in the same method. Most of those were relaxed by a learned potential and then loosely by DFT, which in a few left the potential's cell as it was.", "In our tests the cohesive energies of 22 transition metals missed by 0.4 eV per atom on average, and a compound carries its elements' errors in proportion.", "The states at the Fermi level are averaged over about 0.1 eV.", "A label such as Rh1 counts that element's sites, in the structure's order.", "The formation energy is relative to fcc Rh, rhombohedral Sb and black As (not its usual form).", "Our list of phases has no other structure of this formula, so none was compared."], "values": {"formation_energy_eV_per_atom": -0.503, "energy_above_hull_meV_per_atom": 40, "cohesive_energy_eV_per_atom": 4.62, "band_gap_eV": 0.0, "states_at_fermi_level_per_eV_per_atom": 0.44, "unenhanced_sommerfeld_coefficient_mJ_per_K2_per_mol_of_atoms": 1.04, "density_g_per_cm3": 9.59, "volume_Å3_per_atom": 16.41, "magnetic_order": "none", "formation_energy_with_spin_orbit_eV_per_atom": -0.499, "band_gap_with_spin_orbit_eV": 0.0, "states_at_fermi_level_with_spin_orbit_per_eV_per_atom": 0.44, "dimensions_of_bonding": 3, "is_polar": true, "nearest_neighbours_Å": {"Rh–As": 2.4, "Rh–Sb": 2.59}, "neighbours": {"Rh1 and Rh2": "5 As at 2.46 to 2.61 Å, 1 Sb at 2.59 to 2.69 Å and 4 Rh at 2.88 to 3.11 Å", "Rh3": "4 As (1 at 2.41, 2 at 2.51 and 1 at 2.75 Å), 2 Sb at 2.69 Å and 4 Rh (1 at 2.87, 1 at 3.10 and 2 at 3.11 Å)", "Rh4": "4 As (1 at 2.40, 2 at 2.58 and 1 at 2.83 Å), 2 Sb at 2.61 Å and 4 Rh (1 at 2.87, 2 at 2.95 and 1 at 3.10 Å)", "Sb": "6 Rh (1 at 2.59, 2 at 2.61 and 3 at 2.69 Å) and 2 As at 3.14 Å [2 more As at 3.52 to 3.53 Å]", "As1": "6 Rh at 2.46 to 2.58 Å", "As2": "6 Rh at 2.41 to 2.83 Å and 2 Sb at 3.14 Å", "As3": "6 Rh at 2.40 to 2.75 Å"}, "shortest_distances_of_other_pairs_Å": {"Sb–Sb": 3.67}, "lowest_mixture_of_other_formulas": [{"formula": "Rh2As", "space_group": "Fm-3m", "share_of_atoms": 0.5, "formation_energy_eV_per_atom": -0.525, "structure_is_from": "the Materials Project"}, {"formula": "RhSbAs", "space_group": "P2_1/c", "share_of_atoms": 0.375, "formation_energy_eV_per_atom": -0.56, "structure_is_from": "the Materials Project"}, {"formula": "RhAs2", "space_group": "P2_1/c", "share_of_atoms": 0.125, "formation_energy_eV_per_atom": -0.568, "structure_is_from": "the Materials Project"}], "energy_above_that_mixture_meV_per_atom": 40}, "structure": {"cell": {"a": 5.756, "b": 3.67, "c": 6.214, "beta": 90.1}, "sites": [["Rh", "1a", 0, 0, 0], ["Rh", "1a", 0.4897, 0, 0.9053], ["Rh", "1b", 0.0079, 0.5, 0.4043], ["Rh", "1b", 0.4872, 0.5, 0.533], ["Sb", "1a", 0.6861, 0, 0.2983], ["As", "1a", 0.1876, 0, 0.6255], ["As", "1b", 0.2891, 0.5, 0.1164], ["As", "1b", 0.791, 0.5, 0.7974]], "relaxed_in": "r²SCAN", "before_relaxation": {"source": "a calculated one from the Open Quantum Materials Database", "space_group": "Pm", "cell": {"a": 5.806, "b": 3.666, "c": 6.269, "beta": 90.03}, "sites": [["Rh", "1a", 0, 0, 0], ["Rh", "1a", 0.4899, 0, 0.901], ["Rh", "1b", 0.0031, 0.5, 0.4019], ["Rh", "1b", 0.4825, 0.5, 0.5299], ["Sb", "1a", 0.6828, 0, 0.2945], ["As", "1a", 0.1837, 0, 0.624], ["As", "1b", 0.2888, 0.5, 0.115], ["As", "1b", 0.7911, 0.5, 0.7929]]}}, "notes_on_the_results": {"notes": ["Through their 5 As, Rh1 and Rh2 each share a face with 1 Rh, edges with 5 Rh, and corners with 12 Rh (Rh–As–Rh 77 to 134°). Through their 4 As, Rh3 and Rh4 each share a face with 1 Rh, edges with 2 Rh, and corners with 13 Rh (Rh–As–Rh 74 to 134°). That count leaves out Sb.", "The relaxed crystal is itself among the listed phases, one from OQMD.", "No lower state came from starting with parallel spins."]}, "run_times": {"relaxation_and_ground_state": ["The learned potential PET-MAD, first guess at the structure, which DFT may not use (8 atoms): 9 s on 4 vCPUs (AMD EPYC).", "r²SCAN single point, 4 runs (8 atoms): from 14 s (240 k-points, light settings) to 27 s (240 k-points, spin-polarised, light settings) on 4 vCPUs (AMD EPYC), summing to 86 s.", "r²SCAN single point (8 atoms, 640 k-points): 11 s on 16 vCPUs (AMD EPYC).", "r²SCAN relaxation (8 atoms, 294 k-points, 6 steps): 22 s on 16 vCPUs (AMD EPYC).", "r²SCAN single point with band energies (8 atoms, 350 k-points, bands at 454 k-points): 18 s on 16 vCPUs (AMD EPYC).", "r²SCAN single point with density of states (8 atoms, 160 k-points, 1,280-point k-mesh for the density of states): 11 s on 16 vCPUs (AMD EPYC).", "r²SCAN+SOC single point with density of states (8 atoms, 160 k-points, 1,280-point k-mesh for the density of states): 63 s on 16 vCPUs (AMD EPYC).", "Together these used 40 vCPU-minutes."]}}